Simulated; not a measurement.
{"formula": "HoVO4", "space_group": "I4_1/amd", "property": "quasiparticle band gap", "method": {"name": "G₀W₀ from r²SCAN with our DFT code's correction for the incomplete basis, without phonons or spin–orbit coupling", "program": "Our DFT code, with the basis correction from", "known_error": "In our tests on 28 compounds of Ti, V or Cr, G₀W₀ from r²SCAN with the basis correction and the self-energy's diagonal alone missed 9 measured band gaps by 0.3 eV on average (by 6% in the median) and by 0.9 at worst, and was too wide in 7 and too narrow in 2. It lay from 0.27 eV below to 2.61 eV above the 19 measured optical gaps, which excitons can lower, and differed from them by 32% in the median. Spin–orbit coupling was included in 24 of those tests."}, "notes": ["Excitons absorb light below this gap: by some tens of meV in a covalent semiconductor, by up to several tenths of an eV in an oxide, and by 1 to 4 eV where molecular ions or separate groups, such as NO₂⁻ or VO₄³⁻, hold them.", "Coordinates of k are in the reciprocal axes of the conventional cell.", "The remaining notes are on the crystal's structure and ground state.", "Ho is calculated as trivalent, with its 4f electrons held in the core, so their moment and levels are left out. Its PAW file is pslibrary's, regenerated with an added f projector that was set by agreement with VASP."], "caution": "Some of these results are doubtful; see the notes after them.", "values": {"band_gap_eV": 4.93, "gap_type": "direct, or nearly so", "valence_top_at": "Γ", "conduction_bottom_at": "Γ", "least_direct_gap_eV": 4.93, "numerical_error_eV": 0.25, "quasiparticle_weight_at_valence_top": 0.75, "quasiparticle_weight_at_conduction_bottom": 0.76, "gap_between_the_same_states_in_r²SCAN_eV": 3.33, "gap_between_the_same_states_with_bare_exchange_eV": 15.3}, "measured": ["Measured: band gap 3.79 eV (optical absorption)."], "structure": {"origin_choice": 2, "cell": {"a": 7.09, "c": 6.25}, "sites": [["Ho", "4a", 0, 0.75, 0.125], ["V", "4b", 0, 0.25, 0.375], ["O", "16h", 0, 0.0653, 0.2001]], "relaxed_in": "r²SCAN", "starting_structure": "a measured one from the Crystallography Open Database"}, "ground_state": {"method": "r²SCAN", "program": "our DFT code", "energy_above_hull_meV_per_atom": 0, "band_gap_eV": 3.33, "magnetic_order_without_4f_moments": "none"}, "notes_on_the_results": {"notes": ["Other k-points, in another valley or along a flat band, lie so near an edge in energy that whether the gap is direct is too close to tell. Taken at face value, the valence band is 0.01 eV lower at a point near k = (0, 0, 0.25) than at Γ.", "On 64 k-points, with the screening and the empty bands cut off at 100 eV, G₀W₀'s gap is an unconverged 5.21 eV between the final edge states. Extrapolating the mesh, from 32 and 64 points, changes that by −0.01 eV. Our DFT code's own correction for the incomplete basis, taken from two further runs on that finer mesh, one without it and one with it and with the program's own choice of bands and screening cutoff, changes it by −0.27 eV. The numerical error is about ±0.25 eV, mostly from the basis. The basis's share of that error isn't measured for this crystal, but is taken as 40% of the correction, and at least 0.25 eV.", "The compact d levels of V converge very slowly with the basis in GW, so where they form a band edge, the gap rests on our DFT code's correction for that basis, and may be off by a few tenths of an eV. Its accuracy isn't established for V, where the error may be larger.", "The 4f electrons of Ho are held in the core, so this is the gap between the other bands, and any 4f level inside it is missed.", "As is usual, this G₀W₀ takes only the self-energy's diagonal, and linearises the quasiparticle equation. The weights Z are from the runs without the basis correction.", "Our DFT code gives the quasiparticle levels and their correction for the basis, and our own scripts extrapolate them in k-points and interpolate them onto a denser mesh of k-points.", "The remaining notes are on the crystal's structure and ground state.", "Only estimates put some other structures of this formula higher, so one may still be lower. They rest partly on a stored DFT result in our DFT code's r²SCAN+rVV10, shifted by a fit to the scale of our DFT code's r²SCAN, and partly on structures that a learned potential relaxed, and DFT didn't."]}, "run_times": {"this_property": ["Our DFT code, G₀W₀@r²SCAN quasiparticle energies with their ground state (12 atoms, 32 k-points, 405 bands, 100 eV screening cutoff): 44 s on 4 vCPUs (Intel Xeon).", "Our DFT code, G₀W₀@r²SCAN quasiparticle energies with their ground state (12 atoms, 4×4×4 k-mesh, 405 bands, 100 eV screening cutoff): 15 s on 16 vCPUs (AMD EPYC).", "Our DFT code, r²SCAN single point with band energies (12 atoms, 4×4×4 k-mesh, bands at 10 k-points): 4 s on 4 vCPUs (AMD EPYC).", "Our DFT code, G₀W₀@r²SCAN quasiparticle energies without the basis correction, with their ground state (12 atoms, 4×4×4 k-mesh, 405 bands, 100 eV screening cutoff): 41 s on 4 vCPUs (Intel Xeon).", "Our DFT code, G₀W₀@r²SCAN quasiparticle energies with the basis correction, with their ground state (12 atoms, 4×4×4 k-mesh, 297 bands, 100 eV screening cutoff): 42 s on 4 vCPUs (Intel Xeon).", "Together these used 13 vCPU-minutes."]}}